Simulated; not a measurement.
{"formula": "K2Zn3O4", "space_group": "C2/c", "property": "large polarons", "method": {"name": "r²SCAN, by Fröhlich's model and Feynman's solution of it, from the band masses, the Born charges and the vibrations at Γ", "program": "dft", "known_error": "In our tests on six simple semiconductors and halides, the electrons' coupling lay within 20% of the value that follows from measurements in five (listed by Devreese, arXiv:cond-mat/0004497) and was half of it in CuCl (whose measured phonon we took from memory), and holes, edges of d or f bands and compounds of Pb, Bi or Po weren't tested."}, "notes": ["Masses are in electron masses, at the polar phonons' energy from each band edge, and α is the Fröhlich coupling. The model leaves out short-range forces, which can trap a carrier whatever its α.", "The remaining notes are on the crystal's structure and ground state.", "The gap of an oxide of Zn, Cd, In or tetravalent Sn in r²SCAN is often half the real one."], "caution": "Some of these results are doubtful; see the notes after them.", "values": {"electron_frohlich_coupling": 1.78, "electron_polaron_binding_meV": 91, "electron_polaron_mass_m_e": 0.46, "hole_frohlich_coupling": 4.78, "hole_polaron_binding_meV": 256, "hole_polaron_mass_m_e": 9.2, "mean_longitudinal_polar_phonon_meV": 50}, "structure": {"cell": {"a": 14.745, "b": 6.359, "c": 5.707, "beta": 102.75}, "sites": [["K", "8f", 0.1185, 0.1218, 0.4875], ["Zn", "4e", 0, 0.5188, 0.25], ["Zn", "8f", 0.1914, 0.3829, 0.0853], ["O", "8f", 0.0584, 0.3221, 0.0436], ["O", "8f", 0.2363, 0.376, 0.7833]], "relaxed_in": "r²SCAN", "starting_structure": "a calculated one from the Materials Project"}, "ground_state": {"method": "r²SCAN", "program": "dft", "energy_above_hull_meV_per_atom": 0, "magnetic_order": "none"}, "notes_on_the_results": {"notes": ["ε∞ is 3.51 and ε₀ is 9.70, and 1/ε∞ − 1/ε₀, as a mean over directions, is 0.182. The longitudinal polar modes that screen most lie between 22 and 74 meV. One mean stands for them only roughly.", "Electrons, at Γ: the conductivity mass is 0.33, and α uses ⟨√m⟩² = 0.33. Summed over the polar modes, α is 1.78, and with a mean phonon of 50 meV the length √(ħ/2mω) is 15.3 Å. The polaron is bound by 90.6 meV, and its mass is 0.46.", "Holes, at Γ: the conductivity mass is 2.4, and α uses ⟨√m⟩² = 2.4, over 3 bands. Summed over the polar modes, α is 4.78, and with a mean phonon of 50 meV the length √(ħ/2mω) is 5.7 Å. The polaron is bound by 256 meV, and its mass is 9.2. The bands' mixing, which is left out, would make the polaron heavier. By direction and band, the masses run from about 0.45 to 4.7 or more, so one mass stands for them only roughly. So heavy a carrier, with so short a length, may really be a small polaron, which this model doesn't describe."]}, "run_times": {"this_property": ["r²SCAN DFPT Γ-point phonons, permittivity and Born charges with their ground state (18 atoms, 60 k-points, further k-points of its own for the field's response): 1.7 min on 16 vCPUs (AMD EPYC).", "r²SCAN single point with band energies (18 atoms, 48 k-points, bands at 105 k-points): 11 s on 16 vCPUs (AMD EPYC).", "Together these used 30 vCPU-minutes."]}}